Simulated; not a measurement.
{"formula": "Al8SbAs7", "space_group": "F-43m", "property": "dielectric response", "method": {"name": "r²SCAN perturbation theory, at 0 K", "program": "dft", "known_error": "In our tests against measurements, in r²SCAN, electronic permittivities of main-group and closed-shell compounds were typically 4% too high (65 crystals), and static ones under 20 were 4% off (85, mostly measured at room temperature)."}, "notes": ["In our tests on crystals that have gaps under 1.5 eV and no Pb or Bi, the electronic permittivity was up to 40% off.", "The indices and the reflectance, at normal incidence, hold well below the gap and above the vibrations, and the polarisability is by Clausius and Mossotti's relation.", "Tensors have x along a and y in the plane of a and b, and a Born tensor is that of the atom at its site's listed position, with a row for each direction of the field. An element's sites are numbered in the structure's order.", "The listed frequencies are harmonic, at Γ and transverse, with each degenerate set given once. Stability away from Γ wasn't calculated.", "The static permittivity is for a cell that keeps its shape, so it leaves out any part from a piezoelectric strain.", "The values leave out spin–orbit coupling.", "The remaining notes are on the crystal's structure and ground state.", "The gap in r²SCAN is typically 20 to 30% too narrow, by our tests.", "With spin–orbit coupling a gap in r²SCAN is usually too narrow, so it needn't be nearer the real one than the gap without."], "caution": "Some of these results are doubtful; see the notes after them.", "values": {"static_permittivity": 10.5, "electronic_permittivity": 8.53, "ionic_permittivity": 1.95, "refractive_index": 2.92, "principal_refractive_indices": [2.921, 2.921, 2.921], "birefringence": 0.0, "reflectance_below_the_gap": 0.24, "electronic_polarisability_Å3_per_formula_unit": 64.7, "static_permittivity_tensor": [[10.5, 0, 0], [0, 10.5, 0], [0, 0, 10.5]], "electronic_permittivity_tensor": [[8.53, 0, 0], [0, 8.53, 0], [0, 0, 8.53]], "born_charges_e": [{"site": "Al1", "mean": 2.05, "tensor": [[2.05, -0.04, -0.04], [-0.04, 2.05, -0.04], [-0.04, -0.04, 2.05]]}, {"site": "Al2", "mean": 2.23, "tensor": [[2.23, -0.03, -0.03], [-0.03, 2.23, -0.03], [-0.03, -0.03, 2.23]]}, {"site": "Sb", "mean": -1.78}, {"site": "As1", "mean": -2.18}, {"site": "As2", "mean": -2.19, "tensor": [[-2.3, 0, 0], [0, -2.14, -0.02], [0, -0.02, -2.14]]}], "infrared_active_frequencies_cm-1": [68, 102, 203, 210, 321, 339, 352, 365], "permittivity_that_each_adds": [0.0, 0.0, 0.0, 0.0, 0.02, 0.46, 1.34, 0.14], "other_optical_frequencies_cm-1": [76, 76, 104, 213, 314, 336, 343, 366, 383, 394], "highest_polar_longitudinal_frequency_cm-1": 389}, "structure": {"cell": {"a": 11.485}, "sites": [["Al", "16e", 0.13, 0.13, 0.13], ["Al", "16e", 0.6246, 0.6246, 0.6246], ["Sb", "4a", 0, 0, 0], ["As", "4b", 0.5, 0.5, 0.5], ["As", "24g", 0.5004, 0.25, 0.25]], "relaxed_in": "r²SCAN", "starting_structure": "an ordered model of a disordered alloy, made by putting other elements into a structure from the Materials Project or the Crystallography Open Database and relaxing it with the learned potential PET-OMat"}, "ground_state": {"method": "r²SCAN", "program": "dft", "energy_above_hull_meV_per_atom": 20, "magnetic_order": "none"}, "notes_on_the_results": {"notes": ["The k-mesh may be coarse for the vibrations. It wasn't refined further, since a small error in their forces would change the static permittivity by under 4%.", "The least direct gap is only 1.38 eV in r²SCAN, whose gaps are usually too narrow, so the electronic permittivity and the figures that follow from it may be too large. In our tests r²SCAN's ε∞ was 7% above measurement in GaAs, but 29% in Cu₂O, whose band edge has d states.", "Of the 1.95 that the ions add to the mean permittivity, 1.34 comes from the vibration at 352 cm⁻¹ (kinetic energy 78% Al and 14% As) and 0.46 from that at 339 cm⁻¹ (78% Al and 20% As). The polar vibrations' mean frequency, weighted by what each adds and taken over inverse squares, is 349 cm⁻¹.", "The lowest optical vibration's kinetic energy is 46% Sb, 34% As and 20% Al, and the highest one's 100% Al."]}, "run_times": {"this_property": ["r²SCAN DFPT Γ-point phonons, permittivity and Born charges with their ground state (16 atoms, 4×4×4 k-mesh, 4×4×4 k-mesh for the density and further k-points of its own for the field's response): 36 s on 16 vCPUs (AMD EPYC)."]}}